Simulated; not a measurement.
{"formula": "Sc2Mn3Ru", "space_group": "C2/m", "property": "surface energy and work function", "of": {"face": "(0 0 1)", "terminations": ["3 Mn, with Sc at 1.64 Å beneath it as cut", "Sc, with Ru at 0.53 Å beneath it as cut"]}, "method": {"name": "r²SCAN on a slab", "program": "dft", "known_error": "In our r²SCAN tests on four faces of Fe and Ni, work functions were 0.25 to 1.0 eV too low, and Fe's mean surface energy matched measurement; other magnets' are untested."}, "notes": ["The slab was started in the crystal's magnetic order, and no other was tried at the face.", "The surface stress is rough: in our test on one face of a metal, it went from 0.8 to 1.9 N/m with the mesh and the thickness.", "The moments are sizes, for each element's outermost atoms, however deep those lie. Each is within a sphere whose radius is about 0.4 of its atom's shortest bond, so a change in that bond at the face changes the value by that alone.", "The cut breaks 39.8 Sc–Mn (2.99 to 3.11 Å), 13.3 Mn–Ru (2.61 to 2.62 Å) and 4.4 Sc–Sc (3.27 Å) bonds per nm², for the two new faces together.", "The slab's two sides differ, so its energy and stress are their means, and any pair of numbers is in the order of the terminations.", "The slab is bare and stoichiometric. A learned potential (PET-OMat) chose its cut and starting positions, from which r²SCAN relaxed it, with its middle held. A reconstruction may have been missed, and no other thickness was tried.", "The remaining notes are on the crystal's structure and ground state.", "r²SCAN can give a metal moments that are too large, or that the real one lacks, and can choose the wrong order.", "r²SCAN's large moments on Mn made several metals' volumes over 5% too large in our tests."], "values": {"mean_surface_energy_J_per_m2": 1.91, "work_function_eV": [4.58, 3.54], "mean_tensile_surface_stress_averaged_over_directions_N_per_m": 0.7, "outer_atoms_move_out_from_slab_middle_A": [{"Mn": -0.02}, {"Sc": -0.04}], "moment_within_spheres_of_topmost_atoms_μB": [{"Mn": 3.72}, {"Mn": 3.26}], "their_moment_within_spheres_in_the_crystal_μB": [{"Mn": 3.3}, {"Mn": 3.3}]}, "structure": {"cell": {"a": 8.57, "b": 5.281, "c": 5.224, "beta": 124.06}, "sites": [["Sc", "4i", 0.3722, 0, 0.6222], ["Mn", "2a", 0, 0, 0], ["Mn", "4e", 0.25, 0.25, 0], ["Ru", "2c", 0, 0, 0.5]], "relaxed_in": "r²SCAN", "starting_structure": "a calculated one from the Alexandria database", "slab": {"atoms": 18, "thickness_A": 13.0, "surface_cell": {"a": 5.03, "b": 5.03, "gamma": 116.7}}}, "ground_state": {"method": "r²SCAN", "program": "dft", "energy_above_hull_meV_per_atom": 3, "magnetic_order": "ferrimagnetic"}, "notes_on_the_results": {"notes": ["Another cut of this face gives 2.14 J/m²."]}, "run_times": {"this_property": ["The learned potential PET-OMat, first guess at the structure, which DFT may not use (6 atoms): 10 s on 4 vCPUs (AMD EPYC).", "The learned potential PET-OMat, screening and relaxations of candidate slabs, 4 runs (at most 96 atoms): from 38 s (1 face) to 2.7 min (12 faces) on 16 vCPUs (AMD EPYC), summing to 4.8 min.", "r²SCAN relaxation in a fixed cell, 6 runs (spin-polarised, cell with vacuum): from 78 s (18 atoms, 64 k-points, 5 steps) to 4.4 min (36 atoms, 32 k-points, 6 steps) on 16 vCPUs (Intel Xeon), summing to 16 min.", "r²SCAN single point, 12 runs (spin-polarised): from 20 s (6 atoms, 1,815 k-points) to 5.0 min (36 atoms, 66 k-points, cell with vacuum) on 16 vCPUs, summing to 24 min.", "Together these used 12 vCPU-hours.", "These runs were for 6 cuts of its faces together."]}}